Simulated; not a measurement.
{"formula": "SrZn2Br6", "space_group": "C2/c", "property": "relaxed structure and formation energy", "method": {"name": "r²SCAN+rVV10", "program": "dft"}, "notes": ["A learned potential took the relaxation's first steps, and DFT finished it. No distortion of lower symmetry was looked for, except any that an order of spins or orbitals brings, so the crystal may be unstable against one.", "The hull is built from a list of measured and predicted phases of these elements, in the same method. Most of those were relaxed by a learned potential and then loosely by DFT, which in a few left the potential's cell as it was.", "A label such as Br1 counts that element's sites, in the structure's order.", "The formation energy is relative to fcc Sr (ferromagnetic in r²SCAN+rVV10, unlike the real metal; the moments lower that metal by about 8 meV per Sr atom), hcp Zn and solid Br₂.", "Our list of phases has no other structure of this formula, so none was compared.", "The gap of a halide in r²SCAN+rVV10 is typically 25 to 35% too narrow, by our tests."], "structure": {"cell": {"a": 13.556, "b": 12.402, "c": 6.963, "beta": 102.84}, "sites": [["Sr", "4e", 0, 0.1258, 0.25], ["Zn", "8f", 0.1918, 0.4269, 0.2776], ["Br", "8f", 0.1228, 0.0762, 0.6623], ["Br", "8f", 0.1299, 0.2743, 0.0819], ["Br", "8f", 0.1385, 0.4118, 0.5857]], "relaxed_in": "r²SCAN+rVV10", "before_relaxation": {"source": "a calculated one from the Alexandria database", "space_group": "C2/c", "cell": {"a": 13.867, "b": 12.967, "c": 7.212, "beta": 102.75}, "sites": [["Sr", "4e", 0, 0.1242, 0.25], ["Zn", "8f", 0.196, 0.4258, 0.2822], ["Br", "8f", 0.1197, 0.0732, 0.6539], ["Br", "8f", 0.1334, 0.2729, 0.1069], ["Br", "8f", 0.1419, 0.4219, 0.5841]]}}, "values": {"formation_energy_eV_per_atom": -1.437, "energy_above_hull_meV_per_atom": 47, "cohesive_energy_eV_per_atom": 3.01, "band_gap_eV": 3.96, "gap_is_direct": false, "least_direct_gap_eV": 3.97, "density_g_per_cm3": 4.06, "volume_Å3_per_atom": 31.7, "magnetic_order": "none", "dimensions_of_bonding": 3, "is_polar": false, "nearest_neighbours_Å": {"Zn–Br": 2.37, "Sr–Br": 2.96}, "neighbours": {"Sr": "6 Br (2 at 2.96, 2 at 3.04 and 2 at 3.14 Å) [SrBr₆ octahedron, angles 74 to 104°]", "Zn": "4 Br (1 at 2.37, 2 at 2.42 and 1 at 2.45 Å) [ZnBr₄ tetrahedron, angles 106 to 116°]", "Br1": "1 Zn at 2.45 Å and 2 Sr at 3.04 and 3.14 Å", "Br2": "1 Zn at 2.37 Å and 1 Sr at 2.96 Å", "Br3": "2 Zn at 2.42 Å (108° apart)"}, "shortest_distances_of_other_pairs_Å": {"Zn–Zn": 3.93}, "lowest_mixture_of_other_formulas": [{"formula": "SrZnBr4", "space_group": "Pnna", "share_of_atoms": 0.667, "formation_energy_eV_per_atom": -1.72, "structure_is_by_analogy": true}, {"formula": "ZnBr2", "space_group": "I4_1/acd", "share_of_atoms": 0.333, "formation_energy_eV_per_atom": -1.011, "structure_is_from": "the Materials Project"}], "energy_above_that_mixture_meV_per_atom": 47}, "notes_on_the_results": {"notes": ["Through its 6 Br, Sr shares edges with 2 Sr, and corners with 6 Zn. Through its 4 Br, Zn shares corners with 3 Sr and 2 Zn (Zn–Br–Zn 108°).", "No moments survive from a start with parallel spins.", "The band gap is indirect, from the zone-boundary point k = (1, 0, 0) to Γ. The least direct gap lies at Γ. Here k is in the reciprocal axes of the conventional cell."], "on_the_method": {"known_error": "On compounds with a large volume per atom in our tests, it missed measured formation enthalpies by 0.06 eV per atom and volumes by 1.7% on average. Its competing phases and elements may have used any of our builds. Put on one zero, their energies agreed within 0.13 meV per atom in nine of ten, but about one magnetic run in fifty ended in another state."}}, "run_times": {"relaxation_and_ground_state": ["The learned potential PET-MAD, first guess at the structure, which DFT may not use (18 atoms): 11 s on 4 vCPUs (Intel Xeon).", "r²SCAN+rVV10 single point, 2 runs (18 atoms): 10 s (24 k-points, spin-polarised) and 12 s (75 k-points) on 16 vCPUs (Intel Xeon).", "r²SCAN+rVV10 relaxation (18 atoms, 24 k-points, 5 steps): 21 s on 16 vCPUs (Intel Xeon).", "r²SCAN+rVV10 single point with band energies, 2 runs (18 atoms, 24 k-points): 11 s (bands at 34 k-points) and 15 s (bands at 58 k-points) on 16 vCPUs (Intel Xeon).", "Together these used 19 vCPU-minutes."]}}